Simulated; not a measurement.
{"formula": "TlAgPaTe3", "space_group": "Cmcm", "property": "relaxed structure and formation energy", "method": {"name": "r²SCAN+rVV10", "program": "dft", "known_error": "On compounds of Pa to Cm in our tests, with or without rVV10, it missed over 50 measured formation enthalpies by 0.07 to 0.08 eV per atom and 147 volumes by 2.2% on average. Its competing phases and elements may have used any of our builds. Put on one zero, their energies agreed within 0.13 meV per atom in nine of ten, but about one magnetic run in fifty ended in another state."}, "notes": ["A learned potential took the relaxation's first steps, and DFT finished it. No distortion of lower symmetry was looked for, except any that an order of spins or orbitals brings, so the crystal may be unstable against one.", "The values with spin–orbit coupling rest on a further run, with no atom moved and the spins started along c. All the others leave it out. With Pa to Cm we haven't tested the coupling's effect on the formation energy against measurement, and it can differ much between functionals and between programs.", "The hull is built from a list of measured and predicted phases of these elements, in the same method. Most of those were relaxed by a learned potential and then loosely by DFT, which in a few left the potential's cell as it was.", "In our tests the cohesive energies of 22 transition metals missed by 0.4 eV per atom on average, and a compound carries its elements' errors in proportion.", "In our tests the cohesive energies of Th to Cm missed by up to 1 eV per atom.", "Without spin–orbit coupling, which lowers free atoms of Tl, Pb, Bi and Po, the cohesive energy is too high.", "A label such as Te1 counts that element's sites, in the structure's order.", "The formation energy is relative to hcp Tl, fcc Ag, tetragonal Pa and trigonal Te.", "Our list of phases has no other structure of this formula, so none was compared.", "Few compounds of Pa have been made, so a missing competing phase is likelier than usual.", "A partly filled 5f shell has several states in r²SCAN, and a calculation can end in one that is up to 0.1 eV per atom above the lowest, with another gap and another ranking of the magnetic orders.", "The moments on protactinium are the spins alone, without the orbital moment, which opposes the spin and is usually as large or larger. The real moments on protactinium, and their order, may be quite different, or they may vanish.", "Protactinium has no stable isotope, so this crystal is radioactive.", "Its gap is called direct or indirect in the zone of the magnetic cell, which is twice as large as the crystal's primitive cell and folds its bands.", "With moments on an open 5f shell, the gap in r²SCAN+rVV10 was typically one to two thirds of HSE06's in our tests, both without spin–orbit coupling, which may narrow them.", "With spin–orbit coupling a gap in r²SCAN+rVV10 is usually too narrow, so it needn't be nearer the real one than the gap without.", "r²SCAN+rVV10 can choose the wrong magnetic order, or give one to a crystal that really has none."], "caution": "Some of these results are doubtful; see the notes after them.", "values": {"formation_energy_eV_per_atom": -0.697, "energy_above_hull_meV_per_atom": 0, "cohesive_energy_eV_per_atom": 4.01, "band_gap_eV": 0.73, "gap_is_direct": true, "least_direct_gap_eV": 0.73, "density_g_per_cm3": 8.01, "volume_Å3_per_atom": 32.01, "magnetic_order": "antiferromagnetic", "kind_of_order_is_decided_in_this_method": true, "net_moment_μB_per_formula_unit": 0.0, "formation_energy_with_spin_orbit_eV_per_atom": -0.668, "band_gap_with_spin_orbit_eV": 0.51, "dimensions_of_bonding": 3, "is_polar": false, "nearest_neighbours_Å": {"Ag–Te": 2.78, "Pa–Te": 3.11, "Tl–Te": 3.48}, "neighbours": {"Tl": "8 Te (2 at 3.48, 4 at 3.56 and 2 at 3.87 Å) and 2 Ag at 3.83 Å", "Ag": "4 Te (2 at 2.78 and 2 at 2.82 Å) and 4 Pa at 3.67 Å [AgTe₄ tetrahedron, angles 104 to 112°]", "Pa": "6 Te at 3.11 Å and 4 Ag at 3.67 Å [PaTe₆ octahedron, angles 85 to 95°]", "Te1": "2 Ag at 2.82 Å (104° apart), 2 Pa at 3.11 Å and 2 Tl at 3.48 Å", "Te2": "1 Ag at 2.78 Å, 2 Pa at 3.11 Å and 3 Tl (2 at 3.56 and 1 at 3.87 Å)"}, "lowest_mixture_of_other_formulas": [{"formula": "Tl2Ag2PaTe4", "space_group": "C2/m", "share_of_atoms": 0.5, "formation_energy_eV_per_atom": -0.551, "structure_is_from": "Alexandria"}, {"formula": "TlPa2Te5", "space_group": "I4/mcm", "share_of_atoms": 0.444, "formation_energy_eV_per_atom": -0.913, "structure_is_from": "Alexandria"}, {"formula": "Ag", "share_of_atoms": 0.056}], "energy_above_that_mixture_meV_per_atom": -16}, "structure": {"cell": {"a": 4.442, "b": 15.075, "c": 11.472}, "sites": [["Tl", "4c", 0, 0.2428, 0.25], ["Ag", "4c", 0, 0.5356, 0.25], ["Pa", "4a", 0, 0, 0], ["Te", "4c", 0, 0.9205, 0.25], ["Te", "8f", 0, 0.3609, 0.5498]], "relaxed_in": "r²SCAN+rVV10", "before_relaxation": {"source": "a calculated one from the Open Quantum Materials Database", "space_group": "Cmcm", "cell": {"a": 4.363, "b": 15.569, "c": 11.439}, "sites": [["Tl", "4c", 0, 0.239, 0.25], ["Ag", "4c", 0, 0.5388, 0.25], ["Pa", "4a", 0, 0, 0], ["Te", "4c", 0, 0.9228, 0.25], ["Te", "8f", 0, 0.3629, 0.5463]]}}, "notes_on_the_results": {"notes": ["Through its 8 Te, Tl shares faces with 2 Tl, edges with 4 Tl, 3 Ag and 6 Pa, and corners with 4 Ag and 4 Pa. Through its 4 Te, Ag shares edges with 3 Tl and 4 Pa, and corners with 4 Tl and 2 Ag (Ag–Te–Ag 104°). Through its 6 Te, Pa shares edges with 6 Tl, 4 Ag and 2 Pa, and corners with 4 Tl and 2 Pa (Pa–Te–Pa 135°).", "The relaxed crystal is itself among the listed phases, one from OQMD.", "Spin–orbit coupling changes the gap by at most a third, and on average narrows the direct gaps by under a third of the least one, so the bands are taken not to be inverted by it. Its band edges weren't searched for again with spin–orbit coupling, so its gap with that may be too wide."]}, "run_times": {"relaxation_and_ground_state": ["The learned potential PET-MAD, first guess at the structure, which DFT may not use (12 atoms): 7 s on 4 vCPUs (AMD EPYC).", "r²SCAN+rVV10 single point (12 atoms, 24 k-points, spin-polarised): 19 s on 4 vCPUs (Intel Xeon).", "r²SCAN+rVV10 single point, 13 runs (light settings): from 6 s (12 atoms, 144 k-points) to 2.5 min (24 atoms, 90 k-points, spin-polarised) on 16 vCPUs, summing to 9.1 min.", "r²SCAN+rVV10 relaxation, 4 runs (spin-polarised): from 25 s (12 atoms, 288 k-points, 2 steps) to 73 s (24 atoms, 60 k-points, 2 steps) on 16 vCPUs, summing to 3.1 min.", "r²SCAN+rVV10 single point with band energies, 4 runs (24 atoms, spin-polarised): from 57 s (20 k-points, bands at 15 k-points) to 81 s (60 k-points, bands at 26 k-points) on 16 vCPUs, summing to 4.5 min.", "r²SCAN+rVV10+SOC single point with band energies (24 atoms, 20 k-points, bands at 15 k-points): 3.2 min on 16 vCPUs (Intel Xeon).", "Together these used 5.4 vCPU-hours."]}}